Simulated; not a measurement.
{"formula": "CaMg4Au", "space_group": "Pmma", "property": "Mössbauer parameters", "of": {"nucleus": "197Au"}, "method": {"name": "r²SCAN", "program": "dft", "known_error": "Those of linear gold(I) were 11 to 38% too small, and those of square-planar gold(III) up to 1.9 mm/s off, most of all where the measured one is near zero."}, "notes": ["Spin–orbit coupling is left out, which can move the gradients at and beside Au. In our tests it moved some heavy elements' by next to nothing, and Bi's in Bi₂Se₃ by over half.", "The line was fitted to shifts from −1.47 to +2.45 mm/s, so one outside that range may be further off."], "values": {"sites": {"Au": {"isomer_shift_mm_per_s": null, "quadrupole_splitting_mm_per_s": -0.56, "Vzz_1e21_V_per_m2": -5.01, "asymmetry": 0.6, "Vzz_axis": "along a"}}}, "structure": {"cell": {"a": 8.827, "b": 4.288, "c": 7.635}, "sites": [["Ca", "2e", 0.25, 0, 0.4021], ["Mg", "2a", 0, 0, 0], ["Mg", "2f", 0.25, 0.5, 0.0477], ["Mg", "4j", 0.0636, 0.5, 0.6984], ["Au", "2e", 0.25, 0, 0.7986]], "relaxed_in": "r²SCAN", "starting_structure": "a calculated one from the Alexandria database"}, "ground_state": {"method": "r²SCAN", "program": "dft", "energy_above_hull_meV_per_atom": 14, "magnetic_order": "none"}, "notes_on_the_results": {"notes": ["The parameters are for atoms at rest. Velocities are for the γ ray of 77.3 keV. The splitting has the sign of eQVzz, for the ground level's tabulated quadrupole moment Q of +547 mb (Stone, IAEA, INDC(NDS)-0833, 2021).", "At Au the isomer shift comes out as +5.93 mm/s.", "At Au, a coarser mesh of k-points changes the quadrupole splitting by 0.09 mm/s.", "By Löwdin's projections in the DFT code, Au's d orbitals hold 9.81 electrons, and dxy + dx²−y² − (dxz + dyz)/2 − dz² is −0.01, with z along the axis of Vzz. These counts move charge from anions to cations, so they compare only between sites with like neighbours, and to about 0.03 electron. A positive imbalance makes Vzz more positive, but uneven p orbitals, which aren't counted, often outweigh it.", "The isomer shift is against a source in Pt, from the density at the nucleus by a straight line that is fitted to the measured shifts of 12 sites. It misses those by nearly a fifth of their range, so the shift isn't given as a value."]}, "run_times": {"this_property": ["r²SCAN single point with electric field gradients (12 atoms, 660 k-points): 87 s on 4 vCPUs (Intel Xeon).", "r²SCAN single point with electric field gradients on a coarser k-mesh as a check (12 atoms, 320 k-points): 40 s on 4 vCPUs (Intel Xeon).", "r²SCAN single point (12 atoms, 320 k-points): 15 s on 16 vCPUs (AMD EPYC).", "Together these used 12 vCPU-minutes."]}}